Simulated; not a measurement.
{"formula": "K2Fe(AsO4)2", "space_group": "P-3", "property": "orbital make-up of the electronic states", "method": {"name": "r²SCAN+U (U = 2.5 eV on Fe), with Löwdin's projections of the states", "program": "our DFT code", "known_error": "In our tests on eleven compounds of Cr to Ni, VASP's U, which acts on other orbitals than our DFT code's, gave the d states 1 to 9 points more of the valence edge, in one made the lowest empty state another band's, and moved the d states' centre up by up to 0.4 eV and the anion's p down by up to 0.6 in the five where those were compared, while another choice of orbitals often changes a share by 10 to 60% of itself."}, "notes": ["Our DFT code projects the states on free atoms' orbitals, made orthogonal by Löwdin's method, and our own script averages over energy, so counts and shares are approximate.", "A shell's centre is the mean energy of the middle 80% of its filled states, over all its element's atoms, and its marks are the means around their 10% and 90% points. Its count includes its share of the bonds, so a formally empty shell has one too.", "What a shell has below the lowest energy that is counted, as in the 2s bands of N, O and F, is left out, so its count can be short.", "Energies are from the valence-band top, and states are counted down to −12 eV, or −17 for K 3p and As 4s. A shell may have gaps between its marks, so its centre is a mean and needn't be a level. Weight in a distant band can pull a mark far out, and the centre too.", "The U lowers the filled states of the shell that it acts on and raises the empty ones, so these figures depend on its size.", "The shares of the highest filled and the lowest empty state are means over any states that are degenerate with them. Those within 0.3 eV can differ, since a flatter band nearby can outweigh that state.", "The rest of the states lies in shells that aren't named, such as most elements' outer s, or in no orbital, as between the atoms. Most metals' empty p shells aren't projected on, so their neighbours' counts and shares take in part of that weight.", "The remaining notes are on the crystal's structure and ground state.", "In our tests on oxides, the gap in r²SCAN with a U missed measured ones by 0.5 eV on average, and was about as often too wide as too narrow.", "r²SCAN+U can choose the wrong magnetic order, or give one to a crystal that really has none."], "caution": "The crystal's structure or ground state is in some doubt; see the notes after the results.", "values": {"filled_shells": {"K 3p": {"electrons_per_atom": 6.0, "centre_eV": -11.3, "lower_mark_eV": -11.4, "upper_mark_eV": -11.2}, "Fe 3d": {"electrons_per_atom": 5.6, "centre_eV": -5.61, "lower_mark_eV": -7.3, "upper_mark_eV": -2.0}, "As 4s": {"electrons_per_atom": 0.5, "centre_eV": -8.33, "lower_mark_eV": -8.8, "upper_mark_eV": -5.6}, "As 4p": {"electrons_per_atom": 1.2, "centre_eV": -4.38, "lower_mark_eV": -6.3, "upper_mark_eV": -2.1}, "O 2p": {"electrons_per_atom": 5.0, "centre_eV": -2.19, "lower_mark_eV": -6.0, "upper_mark_eV": -0.4}}, "shares_within_0.3_eV_of_the_valence_band_top_percent": {"O 2p": 91, "Fe 3d": 6, "the rest": 2}, "shares_within_0.3_eV_of_the_conduction_band_bottom_percent": {"O 2p": 70, "Fe 3d": 24, "As 4p": 1, "the rest": 5}, "shares_of_the_highest_filled_state_percent": {"O 2p": 86, "Fe 3d": 11, "the rest": 2}, "shares_of_the_lowest_empty_state_percent": {"O 2p": 69, "Fe 3d": 24, "As 4p": 1, "the rest": 5}}, "structure": {"cell": {"a": 5.046, "c": 9.201}, "sites": [["K", "2d", "1/3", "2/3", 0.3562], ["Fe", "1a", 0, 0, 0], ["As", "2d", "1/3", "2/3", 0.8245], ["O", "2d", "1/3", "2/3", 0.6431], ["O", "6g", 0.0294, 0.3264, 0.8767]], "relaxed_in": "r²SCAN+U (U = 2.5 eV on Fe)", "starting_structure": "a calculated one, made by putting other elements into a structure from the Materials Project or the Crystallography Open Database and relaxing it with the learned potential PET-OMat"}, "ground_state": {"method": "r²SCAN+U", "program": "our DFT code", "energy_above_hull_meV_per_atom": 83, "magnetic_order": "antiferromagnetic"}, "notes_on_the_results": {"notes": ["The highest energy at which K 3p holds most of the states is −11.17 eV, and the next band begins 2.20 eV above that.", "The remaining notes are on the crystal's structure and ground state.", "A distortion to a lower symmetry strains the crystal by up to 2.5% and shifts atoms by up to 0.09 Å, which is averaged out in the structure that is given.", "The electrons with a U may settle in several states, and this is the lowest that a search found in this cell."]}, "run_times": {"this_property": ["Our DFT code, r²SCAN+U single point with density of states (26 atoms, 96 k-points, 504-point k-mesh for the density of states, spin-polarised): 3.0 min on 16 vCPUs (Intel Xeon)."]}}